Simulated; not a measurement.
{"formula": "La2NiP", "space_group": "Cmcm", "property": "optical response and colour of a metal", "method": {"name": "r²SCAN+rVV10", "program": "dft", "known_error": "In our tests on 21 metals, its reflectance near 633 nm missed the measured one by 4 percentage points in the median, but by 19 to 28 in copper, TiN and AuAl₂, and in an earlier test by 38 in VN."}, "notes": ["The spectrum is that of independent particles, without local fields or spin–orbit coupling. The free electrons' damping isn't calculated, but taken as 0.1 eV. The transitions between bands are smeared by 0.1 eV, and their lifetimes, which would smooth peaks and dips, are left out.", "A reflectance is a flat surface's at normal incidence, and the colour is that of its mirror reflection in daylight. They and ε are means over polarisations. The film is free-standing and has that mean ε, and the sunlight is AM1.5G. The sphere is far smaller than the wavelength, and a value for a range is a mean over photon energy. The dip is the lowest clear local minimum from 390 to 750 nm, and its place is only rough.", "r²SCAN+rVV10 misplaces the f levels of La, so the transitions from or to them are unreliable.", "The lowest plasmon is taken as the first energy at which ε₁ rises through zero with an ε₂ under 2, or under 5 if that zero is sharp. The strongest peak of energy loss can lie far higher. Over 8 eV ε₁ often grazes zero, so the plasmon can be many eV wide, and another zero could have counted. Its energy hasn't been tested against measurement."], "values": {"unscreened_plasma_energy_of_free_electrons_eV": 2.69, "least_unscreened_plasma_energy_over_polarisations_eV": 1.01, "polarisation_of_plasmon_and_onset": "along c", "lowest_plasmon_eV": 11.49, "interband_onset_eV": null, "reflectance_percent": {"450 nm": 38, "550 nm": 42, "633 nm": 41, "650 nm": 41}, "permittivity_at_633_nm": {"ε1": 4.8, "ε2": 12}, "dip_in_reflectance": {"wavelength_nm": 400, "reflectance_percent": 36}, "interband_ε2": {"0.5 eV": 41, "0.75 eV": 25, "1 eV": 21, "1.25 eV": 14, "1.5 eV": 12, "2 eV": 12, "3 eV": 9.7, "5 eV": 5.9}, "colour_CIELAB": {"L*": 71, "a*": -2, "b*": 5, "C*": 5}, "sunlight_absorbed_by_an_opaque_piece_percent": 53, "daylight_through_a_10_nm_film_percent": 35, "width_of_hyperbolic_range_eV": 0.0, "absorption_of_a_small_sphere_in_water_um2_per_um3": {"400 to 700 nm": 18, "700 to 1350 nm": 8.3}, "mean_interband_ε2_from_800_to_2500_nm": 21}, "structure": {"cell": {"a": 4.138, "b": 23.875, "c": 4.217}, "sites": [["La", "4c", 0, 0.0645, 0.25], ["La", "4c", 0, 0.3111, 0.25], ["Ni", "4c", 0, 0.4761, 0.25], ["P", "4c", 0, 0.1868, 0.25]], "relaxed_in": "r²SCAN+rVV10", "starting_structure": "a calculated one from the Alexandria database"}, "ground_state": {"method": "r²SCAN+rVV10", "program": "dft", "energy_above_hull_meV_per_atom": 45, "magnetic_order": "none"}, "notes_on_the_results": {"notes": ["The free electrons' plasma energy is 2.69 eV (2.8 along a, 1.0 along b and 3.6 along c). The plasmon is given for light polarised along c, where the crystal conducts best. That polarisation's ε₁ first rises through zero at 1.80 eV, but with an ε₂ of 10 that is too damped to count as a plasmon. The lowest zero that is sharp, or has little loss, is the plasmon at 11.49 eV.", "For light polarised along c, the ε₂ of the transitions between bands is already over 1 at 0.3 eV, the lowest energy that is looked at, so no onset is given. A clear window, in which it stays under 1 just above the plasmon, is looked for only where the plasmon lies under 5 eV.", "At 633 nm, depending on the polarisation, it reflects 37% along a, 43% along b and 44% along c, a contrast of 7 points.", "The absorption of a small sphere of it in water has no strong, clear peak between 0.5 and 5 eV, but rises to 78 μm² per μm³ by 5 eV. The sphere's plasmon needs ε₁ near −3.5 and a small ε₂.", "From 0.3 eV, the lowest energy that is looked at, to 1.79 eV, ε₁ is negative for one polarisation and positive for another, and that is the widest of several such stretches. But to count as hyperbolic it has to be larger in size than ε₂ in both, and no such range is 0.05 eV wide. Within that stretch it comes nearest at 1.23 eV, where ε is 0.90 + 15i along a, 8.4 + 14i along b and −9.8 + 16i along c."]}, "run_times": {"this_property": ["r²SCAN+rVV10 single point with independent-particle optics (8 atoms, 432 k-points, 162 bands, k·p interpolation between the k-points): 56 s on 16 vCPUs (AMD EPYC)."]}}